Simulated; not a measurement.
{"formula": "RbTlSe", "space_group": "P2_1/m", "property": "spin–orbit splittings at the band edges", "method": {"name": "r²SCAN with spin–orbit coupling", "program": "dft", "known_error": "In our tests on 11 semiconductors with no atom heavier than tellurium, r²SCAN's split-off energies were typically 5% under the measured ones (in Carrier and Wei, arXiv:cond-mat/0403409), while its gaps are usually too narrow, and its spin splittings have had only one test against measurement (Sakano et al., arXiv:1205.3005)."}, "notes": ["The bands, and so the gap, were made self-consistent with spin–orbit coupling, with no atom moved.", "The crystal has an inversion, which with time reversal keeps every level twofold, so no band's spins are split.", "Coordinates of k are in the reciprocal axes of the conventional cell.", "The remaining notes are on the crystal's structure and ground state.", "The gap in r²SCAN+rVV10 is typically 20 to 30% too narrow, by our tests.", "With spin–orbit coupling a gap in r²SCAN+rVV10 is usually too narrow, so it needn't be nearer the real one than the gap without."], "structure": {"cell": {"a": 6.682, "b": 4.588, "c": 7.858, "beta": 114.27}, "sites": [["Rb", "2e", 0.2047, 0.25, 0.3883], ["Tl", "2e", 0.2352, 0.25, 0.9262], ["Se", "2e", 0.6426, 0.25, 0.2641]], "relaxed_in": "r²SCAN+rVV10", "starting_structure": "a calculated one from the Open Quantum Materials Database"}, "values": {"r²SCAN_gap_without_the_coupling_eV": 1.63, "r²SCAN_gap_with_the_coupling_eV": 1.52, "valence_top_at": "near k = (0.01, 0.19, 0.48)", "conduction_bottom_at": "zone-boundary point k = (0.5, 0, −0.5)", "valence_spin_splitting_meV": 0, "valence_spin_splitting_coefficient_α_eV_Å": 0, "conduction_spin_splitting_meV": 0, "conduction_spin_splitting_coefficient_α_eV_Å": 0}, "ground_state": {"method": "r²SCAN+rVV10", "program": "dft", "energy_above_hull_meV_per_atom": 13, "magnetic_order": "none"}, "notes_on_the_results": {"notes": ["Without the coupling, neither edge is a threefold level that lies clear of the other bands, so no split-off energy is given.", "The remaining notes are on the crystal's structure and ground state.", "The crystal lies 13 meV per atom above another structure of this formula, one built by analogy in space group Pnma."]}, "run_times": {"this_property": ["r²SCAN single point, 2 runs (6 atoms): 5 s (48 k-points) and 16 s (168 k-points) on 4 vCPUs (Intel Xeon).", "r²SCAN single point with band energies, 3 runs (6 atoms, 48 k-points): from 4 s (bands at 11 k-points) to 13 s (bands at 101 k-points) on 4 vCPUs (Intel Xeon), summing to 23 s.", "r²SCAN+SOC single point with band energies (6 atoms, 48 k-points, with a search for the band edges over many further k-points): 10 s on 16 vCPUs (Intel Xeon).", "Together these used 5.6 vCPU-minutes."]}}